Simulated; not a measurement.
{"material": "Ta₂Co on Ge(001)", "family": "metallic compounds on silicon and germanium", "design": {"semiconductor": "Ge", "face": "(001)", "contact": "Ta2Co"}, "name": "Ta₂Co on Ge(001)", "semiconductor": "Ge", "semiconductor_face": "(001)", "contact": "Ta2Co", "contact_structure": "relaxed from COD 1524529", "contact_space_group": "I4/mcm", "spin": "none, so any magnetic order is left out", "terminating_element": null, "segregated_element": null, "method": "Periodic cells of alternating semiconductor and contact, each with two interfaces and its own orientation of the contact, which takes the strain. The learned potential PET-MAD chose each cell's endings and arrangement. Our DFT code then relaxed all but the semiconductor's middle in r²SCAN (PAW, 480 eV). A barrier joins r²SCAN's Fermi level to the bulk's HSE06 band edges through the electrostatic potential in that middle, with spin–orbit coupling in the valence edge. It and the interface energy are means of the cell's two interfaces. The interface energy is against the bulk semiconductor and the strained contact, whose strain energy is the learned potential's, at the chemical potentials given, which are in the middle of any range that is left free, and against the pure element for any added atoms. That with no reservoir has each cell at the potentials that favour it least, of those that the two crystals allow. A relaxation has settled once its forces are under 0.12 eV/Å and the next step promises under 0.03 eV, or once they are under 0.35 eV/Å and two steps have gained under 0.03 eV.", "check_against_measurements": {"summary": "This method failed its comparison with measurements on such contacts. Against published barriers of 12 compound contacts on Si and Ge, half of them sputtered nitrides and most with one reading, it was 0.30 eV off (root mean square). The difference between two contacts was 0.36 eV off, which is worse than the 0.26 eV of predicting none, and had the right sign in only 7 of 18 pairs that differ by 0.2 eV or more. Three of the nitrides, including the worst miss, had an amorphous layer at the interface, which the calculation lacks, but it fails without them too. SiGe and interface energies are unchecked. So these values are this method's, and aren't known to be a real contact's.", "properties": {}}, "known_limit": "In the comparison with measurements, six of the seven contacts on Ge whose electron barriers were calculated under 0.35 eV measure 0.49 to 0.60 eV. So a low calculated electron barrier on Ge, or a high one for holes, is probably not a real contact's.", "notes": ["every interface is clean and at 0 K; the search lets the outer 3 to 4 Å of each crystal mix, which for a reactive metal can take up most or all of the contact, as that may be only 11 Å thick", "the search is short and can miss the lowest arrangement, and the barriers have no image lowering or band bending", "the k-mesh is shifted to leave out the zone's centre, so states at a band's very edge aren't sampled; a negative barrier means that the Fermi level lies in the band, and its size is rough", "VASP supplied the band edges' small steps from the k-mesh to the true extrema, and the spin–orbit shift"], "caution": "Some of these results are doubtful; see the notes after them.", "electron_barrier_eV": 0.56, "hole_barrier_eV": 0.09, "hse06_band_gap_eV": 0.65, "interface_energy_J_per_m2": 0.79, "interface_energy_with_no_reservoir_J_per_m2": 0.96, "values_are": "means over the cells", "cells_without_a_result": 0, "barrier_standard_error_eV": 0.08, "barrier_standard_error_is": "from the 0.14 eV by which such a contact's cells usually scatter", "chemical_potentials_against_the_elements_eV": {"Ge": 0.0, "Ta": -0.14, "Co": -0.28}, "cells": [{"contact_face": "(001)", "contact_strains_percent": [4.4, 4.4], "area_angstrom2": 80.5, "formula": "Co27Ge74Ta40", "electron_barrier_eV": 0.56, "hole_barrier_eV": 0.09, "interface_energy_J_per_m2": 0.63, "depth_of_the_deepest_atom_whose_bonding_differs_from_the_bulks_angstrom": 5.7, "k_mesh": [4, 4, 1], "largest_force_eV_per_angstrom": 0.06, "relaxation_settled": true, "thickest_mixed_layer_angstrom": 1.5, "contact_atoms": 67, "contact_atoms_over_3.6_angstrom_from_the_semiconductors": 40, "structure_from_the_learned_potential": {"lattice_angstrom": [[4.013, 8.027, 0.0], [-8.027, 4.013, 0.0], [-1.861, 2.541, 32.517]], "species": ["Co", "Co", "Co", "Co", "Ta", "Ta", "Ta", "Ta", "Ta", "Ta", "Ta", "Ta", "Co", "Co", "Co", "Co", "Ge", "Ge", "Ge", "Ge", "Ge", "Ge", "Ge", "Ge", "Co", "Ge", "Ge", "Ge", "Ge", "Ge", "Ge", "Ge", "Ge", "Ge", "Ge", "Ge", "Ge", "Ge", "Ge", "Ge", "Ge", "Ge", "Ge", "Ge", "Ge", "Ge", "Ge", "Ge", "Ge", "Ge", "Ge", "Ge", "Ge", "Ge", "Ge", "Ge", "Ge", "Ge", "Ge", "Ge", "Ge", "Ge", "Ge", "Ge", "Ge", "Ge", "Ge", "Ge", "Ge", "Ge", "Ge", "Ge", "Ge", "Ge", "Ge", "Ge", "Ge", "Ge", "Ge", "Ge", "Ge", "Ge", "Ge", "Co", "Co", "Ge", "Ge", "Ge", "Ge", "Ge", "Ge", "Ge", "Ge", "Co", "Co", "Co", "Co", "Ta", "Ta", "Ta", "Ta", "Ta", "Ta", "Ta", "Ta", "Co", "Co", "Co", "Co", "Ta", "Ta", "Ta", "Ta", "Ta", "Ta", "Ta", "Ta", "Co", "Co", "Co", "Co", "Ta", "Ta", "Ta", "Ta", "Ta", "Ta", "Ta", "Ta", "Co", "Co", "Co", "Co", "Ta", "Ta", "Ta", "Ta", "Ta", "Ta", "Ta", "Ta"], "cartesian_positions_angstrom": [[-5.934, 7.994, -12.59], [-1.92, 5.981, -12.603], [-3.934, 11.988, -12.53], [0.078, 9.986, -12.603], [-1.592, 8.315, -11.524], [0.411, 5.651, -11.475], [-7.708, 6.332, -11.526], [-5.559, 3.676, -11.537], [1.72, 8.293, -11.525], [-4.264, 6.258, -11.524], [-4.207, 9.646, -11.472], [-2.266, 3.615, -11.507], [-1.935, 5.958, -10.058], [-5.964, 7.909, -10.051], [-3.915, 12.017, -9.808], [0.108, 9.99, -10.058], [-6.106, 5.574, -9.569], [-0.126, 7.584, -9.396], [-2.219, 10.157, -9.525], [2.194, 6.46, -9.498], [-0.428, 4.125, -9.398], [-3.473, 7.772, -9.489], [-1.562, 1.782, -9.46], [-3.737, 4.372, -9.398], [-4.045, 9.893, -8.063], [-7.201, 4.102, -7.443], [-5.832, 8.389, -7.828], [-0.506, 8.012, -6.998], [-4.602, 4.076, -7.082], [-0.028, 4.015, -6.922], [-3.022, 7.982, -6.987], [-0.011, 10.083, -5.727], [-4.004, 6.06, -5.719], [-3.99, 10.123, -5.734], [0.022, 1.863, -5.742], [-0.024, 6.06, -5.619], [2.007, 6.02, -4.257], [-2.007, 2.007, -4.257], [-2.007, 6.02, -4.257], [-2.007, 10.033, -4.257], [-6.02, 6.02, -4.257], [2.007, 8.027, -2.838], [-2.007, 4.013, -2.838], [-2.007, 8.027, -2.838], [-6.02, 4.013, -2.838], [-6.02, 8.027, -2.838], [-4.013, 8.027, -1.419], [0.0, 0.0, -1.419], [0.0, 4.013, -1.419], [0.0, 8.027, -1.419], [-4.013, 4.013, -1.419], [-4.013, 10.033, 0.0], [0.0, 2.007, 0.0], [0.0, 6.02, 0.0], [0.0, 10.033, 0.0], [-4.013, 6.02, 0.0], [-2.007, 6.02, 1.419], [-2.007, 10.033, 1.419], [-6.02, 6.02, 1.419], [2.007, 6.02, 1.419], [-2.007, 2.007, 1.419], [-2.007, 8.027, 2.838], [-6.02, 4.013, 2.838], [-6.02, 8.027, 2.838], [2.007, 8.027, 2.838], [-2.007, 4.013, 2.838], [0.0, 4.013, 4.257], [0.0, 8.027, 4.257], [-4.013, 4.013, 4.257], [-4.013, 8.027, 4.257], [0.0, 0.0, 4.257], [-0.187, 6.012, 5.698], [0.12, 10.056, 5.703], [-4.045, 5.968, 5.739], [-4.03, 10.012, 5.698], [0.11, 2.034, 5.878], [1.229, 4.066, 7.338], [1.897, 6.638, 6.918], [-1.943, 10.496, 6.943], [-2.068, 5.066, 7.097], [-6.048, 4.906, 7.392], [-1.944, 2.213, 7.309], [-4.223, 8.279, 7.79], [-4.037, 5.932, 8.145], [1.983, 8.186, 8.534], [-0.035, 4.134, 9.466], [-2.018, 10.135, 9.412], [2.653, 6.292, 9.624], [-0.062, 0.705, 9.511], [-2.125, 6.654, 9.497], [-3.346, 4.24, 9.617], [0.225, 8.953, 9.638], [-5.666, 6.984, 9.674], [-1.786, 2.455, 9.887], [-5.752, 4.588, 9.946], [-3.79, 8.566, 10.072], [0.217, 6.533, 10.098], [1.956, 8.186, 11.558], [-4.03, 6.151, 11.587], [-1.45, 4.856, 11.598], [-3.44, 10.901, 11.586], [-4.185, 2.781, 11.612], [-1.489, 8.214, 11.589], [1.833, 4.821, 11.642], [0.536, 2.23, 11.596], [-1.8, 2.485, 12.614], [-5.783, 4.535, 12.615], [-3.807, 8.511, 12.655], [0.23, 6.544, 12.658], [-0.124, 0.768, 13.913], [-2.139, 6.772, 13.923], [-5.52, 6.875, 13.913], [0.493, 8.878, 13.913], [-3.425, 4.224, 13.914], [2.609, 6.252, 13.926], [-2.06, 10.161, 13.912], [-0.052, 4.141, 13.928], [-1.787, 2.495, 15.072], [-3.791, 8.519, 15.081], [-5.792, 4.508, 15.071], [0.227, 6.516, 15.089], [-4.143, 2.764, 16.292], [1.87, 4.783, 16.293], [-1.504, 4.863, 16.294], [-3.504, 10.894, 16.291], [0.581, 2.221, 16.293], [-1.418, 8.233, 16.298], [1.961, 8.165, 16.295], [-4.066, 6.149, 16.291], [-5.796, 4.505, 17.491], [0.224, 6.513, 17.5], [-1.782, 2.496, 17.522], [-3.788, 8.518, 17.497], [-0.135, 0.761, 18.668], [-2.144, 6.78, 18.68], [-5.523, 6.884, 18.66], [0.514, 8.872, 18.687], [-3.427, 4.223, 18.662], [2.596, 6.243, 18.671], [-2.039, 10.148, 18.663], [-0.054, 4.152, 18.678]]}, "structure_relaxed_in_r2scan": {"lattice_angstrom": [[4.013, 8.027, 0.0], [-8.027, 4.013, 0.0], [-1.863, 2.572, 32.504]], "species": ["Co", "Co", "Co", "Co", "Ta", "Ta", "Ta", "Ta", "Ta", "Ta", "Ta", "Ta", "Co", "Co", "Co", "Co", "Ge", "Ge", "Ge", "Ge", "Ge", "Ge", "Ge", "Ge", "Co", "Ge", "Ge", "Ge", "Ge", "Ge", "Ge", "Ge", "Ge", "Ge", "Ge", "Ge", "Ge", "Ge", "Ge", "Ge", "Ge", "Ge", "Ge", "Ge", "Ge", "Ge", "Ge", "Ge", "Ge", "Ge", "Ge", "Ge", "Ge", "Ge", "Ge", "Ge", "Ge", "Ge", "Ge", "Ge", "Ge", "Ge", "Ge", "Ge", "Ge", "Ge", "Ge", "Ge", "Ge", "Ge", "Ge", "Ge", "Ge", "Ge", "Ge", "Ge", "Ge", "Ge", "Ge", "Ge", "Ge", "Ge", "Ge", "Co", "Co", "Ge", "Ge", "Ge", "Ge", "Ge", "Ge", "Ge", "Ge", "Co", "Co", "Co", "Co", "Ta", "Ta", "Ta", "Ta", "Ta", "Ta", "Ta", "Ta", "Co", "Co", "Co", "Co", "Ta", "Ta", "Ta", "Ta", "Ta", "Ta", "Ta", "Ta", "Co", "Co", "Co", "Co", "Ta", "Ta", "Ta", "Ta", "Ta", "Ta", "Ta", "Ta", "Co", "Co", "Co", "Co", "Ta", "Ta", "Ta", "Ta", "Ta", "Ta", "Ta", "Ta"], "cartesian_positions_angstrom": [[-5.967, 7.958, -12.596], [-1.946, 5.937, -12.611], [-3.966, 11.949, -12.546], [0.052, 9.949, -12.608], [-1.626, 8.268, -11.518], [0.38, 5.581, -11.434], [-7.735, 6.29, -11.526], [-5.599, 3.649, -11.542], [1.71, 8.262, -11.509], [-4.293, 6.262, -11.484], [-4.26, 9.62, -11.443], [-2.299, 3.605, -11.47], [-1.96, 5.915, -10.075], [-5.998, 7.876, -10.042], [-3.944, 11.98, -9.906], [0.066, 9.955, -10.049], [-6.176, 5.54, -9.544], [-0.192, 7.558, -9.39], [-2.249, 10.137, -9.525], [2.168, 6.432, -9.456], [-0.452, 4.116, -9.349], [-3.504, 7.731, -9.444], [-1.607, 1.738, -9.445], [-3.767, 4.325, -9.379], [-4.039, 9.918, -8.063], [-7.231, 4.071, -7.409], [-5.8, 8.384, -7.822], [-0.537, 8.011, -6.978], [-4.635, 4.065, -7.059], [0.026, 3.997, -6.889], [-3.051, 8.014, -6.923], [-0.016, 10.073, -5.723], [-4.009, 6.045, -5.716], [-3.979, 10.111, -5.713], [0.024, 1.84, -5.732], [-0.027, 6.062, -5.614], [2.007, 6.02, -4.257], [-2.007, 2.007, -4.257], [-2.007, 6.02, -4.257], [-2.007, 10.033, -4.257], [-6.02, 6.02, -4.257], [2.007, 8.027, -2.838], [-2.007, 4.013, -2.838], [-2.007, 8.027, -2.838], [-6.02, 4.013, -2.838], [-6.02, 8.027, -2.838], [-4.013, 8.027, -1.419], [0.0, 0.0, -1.419], [0.0, 4.013, -1.419], [0.0, 8.027, -1.419], [-4.013, 4.013, -1.419], [-4.013, 10.033, 0.0], [0.0, 2.007, 0.0], [0.0, 6.02, 0.0], [0.0, 10.033, 0.0], [-4.013, 6.02, 0.0], [-2.007, 6.02, 1.419], [-2.007, 10.033, 1.419], [-6.02, 6.02, 1.419], [2.007, 6.02, 1.419], [-2.007, 2.007, 1.419], [-2.007, 8.027, 2.838], [-6.02, 4.013, 2.838], [-6.02, 8.027, 2.838], [2.007, 8.027, 2.838], [-2.007, 4.013, 2.838], [0.0, 4.013, 4.257], [0.0, 8.027, 4.257], [-4.013, 4.013, 4.257], [-4.013, 8.027, 4.257], [0.0, 0.0, 4.257], [-0.188, 6.008, 5.71], [0.15, 10.055, 5.71], [-4.069, 5.986, 5.719], [-3.955, 10.008, 5.695], [0.114, 2.029, 5.88], [1.062, 4.118, 7.329], [1.948, 6.75, 6.86], [-1.9, 10.554, 6.94], [-2.126, 5.085, 6.989], [-6.002, 4.974, 7.302], [-1.935, 2.232, 7.308], [-4.442, 8.36, 7.732], [-4.027, 6.048, 8.162], [1.974, 8.204, 8.508], [-0.072, 4.109, 9.497], [-2.067, 10.105, 9.39], [2.609, 6.278, 9.583], [-0.093, 0.683, 9.49], [-2.133, 6.648, 9.462], [-3.411, 4.246, 9.545], [0.193, 8.897, 9.591], [-5.734, 6.929, 9.644], [-1.836, 2.474, 9.878], [-5.805, 4.528, 9.992], [-3.84, 8.514, 10.014], [0.197, 6.477, 10.087], [1.921, 8.177, 11.528], [-4.088, 6.146, 11.534], [-1.507, 4.834, 11.577], [-3.464, 10.865, 11.539], [-4.197, 2.788, 11.558], [-1.531, 8.168, 11.544], [1.828, 4.811, 11.615], [0.492, 2.18, 11.574], [-1.834, 2.47, 12.609], [-5.822, 4.502, 12.622], [-3.826, 8.495, 12.64], [0.193, 6.522, 12.641], [-0.149, 0.755, 13.904], [-2.168, 6.759, 13.893], [-5.539, 6.854, 13.883], [0.484, 8.851, 13.888], [-3.462, 4.202, 13.89], [2.569, 6.232, 13.905], [-2.086, 10.142, 13.876], [-0.087, 4.129, 13.896], [-1.814, 2.475, 15.062], [-3.818, 8.502, 15.067], [-5.819, 4.489, 15.062], [0.206, 6.501, 15.069], [-4.181, 2.761, 16.273], [1.847, 4.786, 16.285], [-1.53, 4.852, 16.277], [-3.51, 10.859, 16.281], [0.557, 2.215, 16.278], [-1.448, 8.213, 16.276], [1.932, 8.148, 16.28], [-4.106, 6.142, 16.282], [-5.823, 4.496, 17.481], [0.19, 6.505, 17.486], [-1.81, 2.49, 17.499], [-3.817, 8.51, 17.484], [-0.169, 0.77, 18.662], [-2.173, 6.775, 18.679], [-5.554, 6.883, 18.668], [0.502, 8.857, 18.677], [-3.467, 4.204, 18.66], [2.562, 6.235, 18.673], [-2.065, 10.131, 18.669], [-0.101, 4.15, 18.671]]}}, {"contact_face": "(101)", "contact_strains_percent": [2.2, -1.0], "area_angstrom2": 96.6, "formula": "Co31Ge94Ta56", "electron_barrier_eV": 0.59, "hole_barrier_eV": 0.06, "interface_energy_J_per_m2": 0.94, "depth_of_the_deepest_atom_whose_bonding_differs_from_the_bulks_angstrom": 4.6, "k_mesh": [4, 2, 1], "largest_force_eV_per_angstrom": 0.116, "relaxation_settled": true, "thickest_mixed_layer_angstrom": 1.9, "contact_atoms": 87, "contact_atoms_over_3.6_angstrom_from_the_semiconductors": 52, "structure_from_the_learned_potential": {"lattice_angstrom": [[8.027, 0.0, 0.0], [0.0, 12.04, 0.0], [-2.98, -2.422, 34.994]], "species": ["Ta", "Ta", "Ta", "Ta", "Co", "Co", "Co", "Co", "Ta", "Ta", "Ta", "Ta", "Ta", "Ta", "Ta", "Ta", "Co", "Co", "Co", "Co", "Ta", "Ta", "Ta", "Ta", "Ge", "Ge", "Ge", "Ge", "Ge", "Ge", "Ge", "Ge", "Co", "Co", "Ge", "Ge", "Ge", "Ge", "Ge", "Ge", "Ge", "Ge", "Ge", "Ge", "Ge", "Ge", "Ge", "Ge", "Ge", "Ge", "Ge", "Ge", "Ge", "Ge", "Ge", "Ge", "Ge", "Ge", "Ge", "Ge", "Ge", "Ge", "Ge", "Ge", "Ge", "Ge", "Ge", "Ge", "Ge", "Ge", "Ge", "Ge", "Ge", "Ge", "Ge", "Ge", "Ge", "Ge", "Ge", "Ge", "Ge", "Ge", "Ge", "Ge", "Ge", "Ge", "Ge", "Ge", "Ge", "Ge", "Ge", "Ge", "Ge", "Ge", "Ge", "Ge", "Ge", "Ge", "Ge", "Ge", "Ge", "Ge", "Ge", "Ge", "Ge", "Ge", "Ge", "Ge", "Ge", "Ge", "Ge", "Co", "Ge", "Ge", "Ge", "Ge", "Ge", "Ge", "Ge", "Ge", "Ge", "Ta", "Ta", "Ta", "Ta", "Co", "Co", "Co", "Co", "Ta", "Ta", "Ta", "Ta", "Ta", "Ta", "Ta", "Ta", "Co", "Co", "Co", "Co", "Ta", "Ta", "Ta", "Ta", "Ta", "Ta", "Ta", "Ta", "Co", "Co", "Co", "Co", "Ta", "Ta", "Ta", "Ta", "Ta", "Ta", "Ta", "Ta", "Co", "Co", "Co", "Co", "Ta", "Ta", "Ta", "Ta", "Ta", "Ta", "Ta", "Ta", "Co", "Co", "Co", "Co", "Ta", "Ta", "Ta", "Ta"], "cartesian_positions_angstrom": [[3.277, 6.899, -12.963], [3.297, 0.836, -12.886], [7.285, 9.883, -12.891], [7.288, 3.874, -12.973], [0.834, 7.907, -12.552], [4.847, 10.86, -12.483], [0.846, 1.8, -12.6], [4.854, 4.864, -12.583], [2.445, 9.904, -12.308], [2.408, 3.854, -12.495], [6.394, 6.95, -12.315], [6.428, 0.867, -12.315], [0.832, 5.841, -11.182], [0.86, 11.852, -10.976], [4.865, 2.827, -11.084], [4.845, 8.903, -10.866], [2.515, 7.784, -10.681], [6.579, 10.844, -10.666], [2.492, 1.795, -10.691], [6.485, 4.825, -10.679], [4.188, 5.923, -10.4], [4.079, 11.908, -10.203], [0.09, 8.807, -10.265], [0.075, 2.776, -10.438], [2.472, 4.044, -9.92], [2.413, 9.919, -9.588], [6.541, 6.862, -9.54], [6.407, 0.949, -9.546], [1.633, 6.725, -8.71], [1.89, 0.862, -8.521], [6.314, 9.976, -8.524], [5.966, 3.776, -8.65], [8.245, 4.728, -8.89], [4.138, 9.894, -8.007], [4.043, 7.592, -8.158], [4.039, 0.115, -7.429], [1.807, 3.242, -7.729], [8.042, 8.196, -7.333], [7.842, 0.05, -7.327], [4.082, 3.956, -6.956], [7.71, 4.103, -6.723], [4.077, 1.879, -5.661], [4.043, 6.16, -5.795], [4.01, 9.959, -5.762], [-0.054, 1.913, -5.646], [-0.051, 6.26, -5.643], [0.048, 10.127, -5.725], [6.02, 10.033, -4.257], [6.02, 2.007, -4.257], [6.02, 6.02, -4.257], [2.007, 10.033, -4.257], [2.007, 2.007, -4.257], [2.007, 6.02, -4.257], [6.02, 12.04, -2.838], [6.02, 4.013, -2.838], [6.02, 8.027, -2.838], [2.007, 12.04, -2.838], [2.007, 4.013, -2.838], [2.007, 8.027, -2.838], [0.0, 8.027, -1.419], [0.0, 0.0, -1.419], [0.0, 4.013, -1.419], [4.013, 8.027, -1.419], [4.013, 0.0, -1.419], [4.013, 4.013, -1.419], [0.0, 10.033, 0.0], [0.0, 2.007, 0.0], [0.0, 6.02, 0.0], [4.013, 10.033, 0.0], [4.013, 2.007, 0.0], [4.013, 6.02, 0.0], [2.007, 6.02, 1.419], [2.007, 10.033, 1.419], [2.007, 2.007, 1.419], [6.02, 6.02, 1.419], [6.02, 10.033, 1.419], [6.02, 2.007, 1.419], [2.007, 8.027, 2.838], [2.007, 12.04, 2.838], [2.007, 4.013, 2.838], [6.02, 8.027, 2.838], [6.02, 12.04, 2.838], [6.02, 4.013, 2.838], [4.013, 4.013, 4.257], [4.013, 8.027, 4.257], [4.013, 0.0, 4.257], [8.027, 4.013, 4.257], [8.027, 8.027, 4.257], [8.027, 0.0, 4.257], [3.879, 6.015, 5.715], [4.068, 10.022, 5.653], [4.079, 2.023, 5.682], [7.967, 6.027, 5.699], [8.091, 10.049, 5.642], [8.068, 1.971, 5.735], [6.102, 10.105, 7.021], [5.917, 6.053, 7.077], [2.063, 10.003, 7.063], [2.109, 1.854, 7.112], [6.043, 2.04, 7.202], [1.866, 5.956, 7.248], [6.021, 8.091, 8.415], [1.771, 3.795, 8.574], [5.932, 4.138, 8.582], [5.811, -0.036, 8.599], [1.865, 8.063, 8.618], [2.383, 11.865, 8.642], [0.134, 0.258, 9.616], [4.149, 9.069, 9.656], [3.847, 3.85, 9.825], [7.828, 8.241, 10.159], [4.18, 11.331, 10.328], [0.571, 2.569, 10.609], [3.588, 1.551, 10.735], [7.069, 4.654, 10.742], [6.691, 10.536, 10.77], [2.716, 7.358, 10.958], [2.122, 10.654, 11.763], [2.138, 4.662, 11.809], [5.897, 7.463, 11.855], [5.99, 1.552, 11.865], [0.36, 6.514, 12.337], [0.3, 0.384, 12.412], [4.352, 9.403, 12.418], [4.432, 3.534, 12.504], [1.992, 2.36, 12.581], [5.905, 11.405, 12.746], [6.018, 5.373, 12.782], [1.931, 8.507, 12.831], [7.613, 9.401, 13.161], [7.634, 3.398, 13.147], [3.606, 0.417, 13.192], [3.665, 6.443, 13.286], [2.03, 4.458, 14.466], [2.021, 10.495, 14.485], [6.09, 7.489, 14.521], [6.053, 1.459, 14.506], [7.598, 11.436, 14.646], [7.644, 5.438, 14.656], [3.592, 2.45, 14.661], [3.59, 8.471, 14.721], [1.163, 1.45, 14.979], [1.152, 7.444, 15.03], [5.159, 10.475, 15.034], [5.21, 4.47, 15.101], [3.587, 6.411, 16.308], [7.625, 3.391, 16.265], [3.568, 0.396, 16.272], [7.59, 9.41, 16.278], [5.153, 8.446, 16.672], [1.159, 5.422, 16.646], [5.157, 2.411, 16.646], [1.134, 11.447, 16.631], [2.738, 9.398, 17.012], [6.773, 6.387, 17.01], [2.753, 3.379, 16.99], [6.76, 0.354, 16.99], [1.149, 7.446, 18.226], [5.164, 4.447, 18.21], [1.157, 1.419, 18.197], [5.163, 10.454, 18.219], [2.733, 11.447, 18.553], [6.749, 8.443, 18.575], [2.734, 5.438, 18.572], [6.757, 2.424, 18.534], [0.32, 10.437, 18.888], [4.319, 7.448, 18.92], [0.309, 4.448, 18.893], [4.315, 1.43, 18.887], [2.729, 9.4, 20.151], [6.755, 6.398, 20.133], [2.745, 3.398, 20.13], [6.732, 0.347, 20.05], [4.328, 11.424, 20.463], [0.315, 8.439, 20.499], [4.329, 5.442, 20.488], [0.34, 2.414, 20.421], [1.905, 0.36, 20.826], [5.906, 9.397, 20.846], [1.893, 6.425, 20.846], [5.907, 3.41, 20.785]]}, "structure_relaxed_in_r2scan": {"lattice_angstrom": [[8.027, 0.0, 0.0], [0.0, 12.04, 0.0], [-2.927, -2.441, 35.007]], "species": ["Ta", "Ta", "Ta", "Ta", "Co", "Co", "Co", "Co", "Ta", "Ta", "Ta", "Ta", "Ta", "Ta", "Ta", "Ta", "Co", "Co", "Co", "Co", "Ta", "Ta", "Ta", "Ta", "Ge", "Ge", "Ge", "Ge", "Ge", "Ge", "Ge", "Ge", "Co", "Co", "Ge", "Ge", "Ge", "Ge", "Ge", "Ge", "Ge", "Ge", "Ge", "Ge", "Ge", "Ge", "Ge", "Ge", "Ge", "Ge", "Ge", "Ge", "Ge", "Ge", "Ge", "Ge", "Ge", "Ge", "Ge", "Ge", "Ge", "Ge", "Ge", "Ge", "Ge", "Ge", "Ge", "Ge", "Ge", "Ge", "Ge", "Ge", "Ge", "Ge", "Ge", "Ge", "Ge", "Ge", "Ge", "Ge", "Ge", "Ge", "Ge", "Ge", "Ge", "Ge", "Ge", "Ge", "Ge", "Ge", "Ge", "Ge", "Ge", "Ge", "Ge", "Ge", "Ge", "Ge", "Ge", "Ge", "Ge", "Ge", "Ge", "Ge", "Ge", "Ge", "Ge", "Ge", "Ge", "Ge", "Ge", "Co", "Ge", "Ge", "Ge", "Ge", "Ge", "Ge", "Ge", "Ge", "Ge", "Ta", "Ta", "Ta", "Ta", "Co", "Co", "Co", "Co", "Ta", "Ta", "Ta", "Ta", "Ta", "Ta", "Ta", "Ta", "Co", "Co", "Co", "Co", "Ta", "Ta", "Ta", "Ta", "Ta", "Ta", "Ta", "Ta", "Co", "Co", "Co", "Co", "Ta", "Ta", "Ta", "Ta", "Ta", "Ta", "Ta", "Ta", "Co", "Co", "Co", "Co", "Ta", "Ta", "Ta", "Ta", "Ta", "Ta", "Ta", "Ta", "Co", "Co", "Co", "Co", "Ta", "Ta", "Ta", "Ta"], "cartesian_positions_angstrom": [[3.279, 6.903, -12.979], [3.304, 0.836, -12.896], [7.294, 9.894, -12.89], [7.28, 3.864, -12.941], [0.806, 7.888, -12.588], [4.844, 10.849, -12.49], [0.845, 1.824, -12.608], [4.833, 4.869, -12.59], [2.435, 9.9, -12.313], [2.413, 3.875, -12.477], [6.395, 6.97, -12.284], [6.438, 0.867, -12.297], [0.822, 5.845, -11.158], [0.855, 11.82, -10.994], [4.863, 2.837, -11.076], [4.814, 8.91, -10.819], [2.507, 7.832, -10.742], [6.584, 10.857, -10.681], [2.526, 1.82, -10.738], [6.49, 4.844, -10.733], [4.145, 5.973, -10.394], [4.079, 11.919, -10.197], [0.093, 8.85, -10.26], [0.114, 2.771, -10.397], [2.501, 4.055, -9.898], [2.385, 9.922, -9.53], [6.558, 6.812, -9.483], [6.399, 0.948, -9.5], [1.682, 6.751, -8.732], [1.817, 0.886, -8.582], [6.259, 10.026, -8.539], [5.958, 3.808, -8.693], [8.192, 4.791, -8.898], [4.115, 9.896, -7.984], [4.024, 7.603, -7.998], [3.987, 0.119, -7.466], [1.773, 3.27, -7.74], [8.095, 8.213, -7.353], [7.835, 0.048, -7.313], [4.088, 3.934, -6.964], [7.694, 4.109, -6.718], [4.07, 1.857, -5.669], [4.045, 6.136, -5.78], [3.996, 10.004, -5.743], [-0.049, 1.904, -5.641], [-0.05, 6.281, -5.662], [0.04, 10.124, -5.717], [6.02, 10.033, -4.257], [6.02, 2.007, -4.257], [6.02, 6.02, -4.257], [2.007, 10.033, -4.257], [2.007, 2.007, -4.257], [2.007, 6.02, -4.257], [6.02, 12.04, -2.838], [6.02, 4.013, -2.838], [6.02, 8.027, -2.838], [2.007, 12.04, -2.838], [2.007, 4.013, -2.838], [2.007, 8.027, -2.838], [0.0, 8.027, -1.419], [0.0, 0.0, -1.419], [0.0, 4.013, -1.419], [4.013, 8.027, -1.419], [4.013, 0.0, -1.419], [4.013, 4.013, -1.419], [0.0, 10.033, 0.0], [0.0, 2.007, 0.0], [0.0, 6.02, 0.0], [4.013, 10.033, 0.0], [4.013, 2.007, 0.0], [4.013, 6.02, 0.0], [2.007, 6.02, 1.419], [2.007, 10.033, 1.419], [2.007, 2.007, 1.419], [6.02, 6.02, 1.419], [6.02, 10.033, 1.419], [6.02, 2.007, 1.419], [2.007, 8.027, 2.838], [2.007, 12.04, 2.838], [2.007, 4.013, 2.838], [6.02, 8.027, 2.838], [6.02, 12.04, 2.838], [6.02, 4.013, 2.838], [4.013, 4.013, 4.257], [4.013, 8.027, 4.257], [4.013, 0.0, 4.257], [8.027, 4.013, 4.257], [8.027, 8.027, 4.257], [8.027, 0.0, 4.257], [3.89, 6.014, 5.717], [4.068, 10.024, 5.653], [4.064, 2.037, 5.674], [7.976, 6.031, 5.699], [8.071, 10.057, 5.623], [8.058, 1.964, 5.732], [6.101, 10.124, 7.026], [5.925, 6.074, 7.077], [2.042, 10.058, 7.035], [2.099, 1.868, 7.104], [6.031, 2.045, 7.191], [1.869, 5.976, 7.252], [6.01, 8.122, 8.414], [1.785, 3.81, 8.587], [5.952, 4.154, 8.581], [5.808, -0.02, 8.599], [1.838, 8.12, 8.576], [2.406, 11.9, 8.627], [0.151, 0.241, 9.635], [4.094, 9.094, 9.617], [3.866, 3.828, 9.819], [7.822, 8.267, 10.169], [4.183, 11.341, 10.341], [0.564, 2.548, 10.63], [3.488, 1.543, 10.737], [7.074, 4.649, 10.768], [6.663, 10.547, 10.803], [2.758, 7.41, 11.006], [2.104, 10.644, 11.747], [2.153, 4.638, 11.769], [5.901, 7.423, 11.869], [5.95, 1.49, 11.845], [0.383, 6.478, 12.365], [0.283, 0.358, 12.439], [4.335, 9.37, 12.414], [4.454, 3.523, 12.472], [2.007, 2.362, 12.597], [5.899, 11.399, 12.791], [6.012, 5.355, 12.8], [1.903, 8.492, 12.863], [7.591, 9.365, 13.131], [7.616, 3.362, 13.138], [3.592, 0.389, 13.169], [3.644, 6.422, 13.319], [2.017, 4.417, 14.451], [1.979, 10.491, 14.483], [6.055, 7.465, 14.531], [6.033, 1.454, 14.517], [7.589, 11.417, 14.672], [7.635, 5.407, 14.677], [3.592, 2.431, 14.667], [3.585, 8.459, 14.74], [1.156, 1.441, 14.981], [1.161, 7.422, 15.027], [5.162, 10.451, 15.024], [5.202, 4.456, 15.09], [3.603, 6.38, 16.325], [7.624, 3.362, 16.266], [3.572, 0.366, 16.286], [7.618, 9.373, 16.279], [5.17, 8.422, 16.684], [1.174, 5.41, 16.648], [5.161, 2.393, 16.655], [1.149, 11.427, 16.635], [2.745, 9.368, 17.027], [6.783, 6.359, 17.018], [2.748, 3.351, 16.993], [6.769, 0.335, 16.996], [1.174, 7.432, 18.242], [5.178, 4.425, 18.22], [1.177, 1.414, 18.207], [5.182, 10.442, 18.232], [2.756, 11.428, 18.561], [6.781, 8.444, 18.583], [2.763, 5.416, 18.575], [6.772, 2.412, 18.542], [0.352, 10.423, 18.893], [4.35, 7.437, 18.93], [0.342, 4.425, 18.886], [4.339, 1.415, 18.9], [2.777, 9.373, 20.162], [6.793, 6.37, 20.134], [2.782, 3.378, 20.155], [6.776, 0.321, 20.068], [4.359, 11.423, 20.473], [0.356, 8.42, 20.505], [4.365, 5.416, 20.491], [0.361, 2.4, 20.426], [1.936, 0.353, 20.825], [5.933, 9.383, 20.862], [1.932, 6.411, 20.86], [5.932, 3.385, 20.805]]}}, {"contact_face": "(110)", "contact_strains_percent": [-3.0, -6.7], "area_angstrom2": 96.6, "formula": "Co41Ge92Ta60", "electron_barrier_eV": 0.53, "hole_barrier_eV": 0.12, "interface_energy_J_per_m2": 0.79, "depth_of_the_deepest_atom_whose_bonding_differs_from_the_bulks_angstrom": 7.1, "k_mesh": [4, 2, 1], "largest_force_eV_per_angstrom": 0.103, "relaxation_settled": true, "thickest_mixed_layer_angstrom": 1.3, "contact_atoms": 101, "contact_atoms_over_3.6_angstrom_from_the_semiconductors": 50, "structure_from_the_learned_potential": {"lattice_angstrom": [[-8.027, 0.0, 0.0], [-4.013, -12.04, 0.0], [2.53, -5.602, 35.142]], "species": ["Ta", "Ta", "Ta", "Ta", "Ta", "Ta", "Ta", "Ta", "Ta", "Ta", "Ta", "Ta", "Ta", "Ta", "Ta", "Ge", "Ge", "Ge", "Co", "Co", "Co", "Co", "Co", "Co", "Ge", "Ge", "Co", "Co", "Co", "Co", "Co", "Ge", "Ge", "Ge", "Ge", "Ge", "Ge", "Ge", "Ge", "Ge", "Ge", "Ge", "Ge", "Ge", "Ge", "Ge", "Ge", "Ge", "Ge", "Ge", "Ge", "Ge", "Ge", "Ge", "Ge", "Ge", "Ge", "Ge", "Ge", "Ge", "Ge", "Ge", "Ge", "Ge", "Ge", "Ge", "Ge", "Ge", "Ge", "Ge", "Ge", "Ge", "Ge", "Ge", "Ge", "Ge", "Ge", "Ge", "Ge", "Ge", "Ge", "Ge", "Ge", "Ge", "Ge", "Ge", "Ge", "Ge", "Ge", "Ge", "Ge", "Ge", "Ge", "Ge", "Ge", "Ge", "Ge", "Ge", "Ge", "Ge", "Ge", "Ge", "Ge", "Ge", "Ge", "Ge", "Ge", "Ge", "Ge", "Ge", "Ge", "Ge", "Ge", "Co", "Co", "Co", "Co", "Co", "Co", "Co", "Co", "Co", "Co", "Ge", "Ge", "Ge", "Ge", "Ge", "Ta", "Ta", "Ta", "Ta", "Ta", "Ta", "Ta", "Ta", "Ta", "Ta", "Ta", "Ta", "Ta", "Ta", "Ta", "Ta", "Ta", "Ta", "Ta", "Ta", "Co", "Co", "Co", "Co", "Co", "Co", "Co", "Co", "Co", "Co", "Ta", "Ta", "Ta", "Ta", "Ta", "Ta", "Ta", "Ta", "Ta", "Ta", "Ta", "Ta", "Ta", "Ta", "Ta", "Ta", "Ta", "Ta", "Ta", "Ta", "Co", "Co", "Co", "Co", "Co", "Co", "Co", "Co", "Co", "Co", "Ta", "Ta", "Ta", "Ta", "Ta"], "cartesian_positions_angstrom": [[-9.21, -11.246, -12.448], [-7.875, -8.847, -12.447], [-11.887, -11.252, -12.441], [-5.199, -8.851, -12.448], [-5.22, -4.024, -12.484], [-7.892, -4.028, -12.492], [-9.232, -6.442, -12.445], [-1.196, -1.617, -12.426], [-3.871, -6.442, -12.439], [-3.861, -1.612, -12.433], [-2.545, -4.024, -11.208], [-6.515, -11.292, -11.01], [-10.546, -8.808, -11.019], [-6.552, -6.453, -11.036], [-6.549, -1.603, -11.025], [-6.589, -4.029, -10.128], [-10.536, -11.229, -10.048], [-6.529, -8.865, -10.049], [-8.566, -7.644, -9.964], [-8.554, -0.414, -9.911], [-4.486, -0.39, -9.952], [-4.502, -7.663, -9.929], [-8.522, -10.052, -9.929], [-4.518, -10.055, -9.896], [-10.578, -6.354, -9.949], [-2.531, -1.704, -9.93], [-4.59, -2.804, -9.955], [-8.531, -2.825, -9.86], [-8.554, -5.244, -9.929], [-4.601, -5.234, -9.964], [-2.662, -4.041, -8.799], [-7.779, -6.599, -8.038], [-7.67, -1.467, -8.029], [-5.153, -1.348, -7.967], [-5.271, -6.622, -8.029], [-7.735, -11.117, -7.964], [-3.806, -8.869, -7.955], [-5.189, -11.276, -7.962], [-9.328, -8.854, -8.103], [-4.957, -4.005, -7.973], [-8.677, -4.088, -7.857], [-3.031, -4.155, -6.439], [-6.909, -4.194, -6.208], [-8.057, -6.877, -5.554], [-8.008, -1.931, -5.625], [-4.03, -6.308, -5.694], [-4.013, -1.99, -5.706], [-8.083, -9.567, -5.734], [-4.099, -10.182, -5.814], [-6.02, -10.033, -4.257], [-6.02, -6.02, -4.257], [-10.033, -10.033, -4.257], [-2.007, -6.02, -4.257], [-2.007, -2.007, -4.257], [-6.02, -2.007, -4.257], [-6.02, -8.027, -2.838], [-6.02, -4.013, -2.838], [-10.033, -8.027, -2.838], [-2.007, -4.013, -2.838], [-2.007, 0.0, -2.838], [-6.02, 0.0, -2.838], [-4.013, -12.04, -1.419], [-4.013, -8.027, -1.419], [-8.027, -12.04, -1.419], [-8.027, -8.027, -1.419], [-8.027, -4.013, -1.419], [-4.013, -4.013, -1.419], [-4.013, -10.033, 0.0], [-4.013, -6.02, 0.0], [-8.027, -10.033, 0.0], [-8.027, -6.02, 0.0], [-8.027, -2.007, 0.0], [-4.013, -2.007, 0.0], [-6.02, -2.007, 1.419], [-10.033, -10.033, 1.419], [-2.007, -2.007, 1.419], [-6.02, -10.033, 1.419], [-6.02, -6.02, 1.419], [-2.007, -6.02, 1.419], [-6.02, 0.0, 2.838], [-10.033, -8.027, 2.838], [-2.007, 0.0, 2.838], [-6.02, -8.027, 2.838], [-6.02, -4.013, 2.838], [-2.007, -4.013, 2.838], [-4.013, -4.013, 4.257], [-8.027, -12.04, 4.257], [-8.027, -4.013, 4.257], [-4.013, -12.04, 4.257], [-4.013, -8.027, 4.257], [-8.027, -8.027, 4.257], [-4.016, -1.951, 5.65], [-8.032, -10.092, 5.65], [-8.028, -1.953, 5.752], [-4.017, -10.088, 5.753], [-4.015, -5.969, 5.728], [-8.031, -6.073, 5.726], [-6.068, -10.699, 7.037], [-9.997, -10.698, 7.041], [-2.051, -1.348, 7.038], [-5.981, -1.345, 7.041], [-10.036, -6.028, 7.176], [-6.026, -6.03, 7.175], [-6.762, -4.71, 9.163], [-2.75, -7.338, 9.167], [-9.3, -4.709, 9.166], [-5.288, -7.338, 9.171], [-6.764, -9.63, 9.221], [-2.748, -2.418, 9.219], [-9.296, -9.628, 9.224], [-5.284, -2.416, 9.225], [-10.819, -12.04, 9.368], [-5.251, -12.044, 9.371], [-2.014, -6.024, 11.052], [-6.027, -6.022, 11.054], [-6.034, -3.615, 11.106], [-10.046, -8.432, 11.109], [-2.009, -3.613, 11.109], [-6.024, -8.434, 11.11], [-2.031, -1.218, 11.157], [-6.012, -1.216, 11.156], [-10.025, -10.829, 11.157], [-6.042, -10.828, 11.159], [-4.019, -4.824, 11.181], [-8.032, -7.221, 11.182], [-8.032, -12.043, 11.247], [-4.019, -9.648, 11.261], [-8.032, -2.397, 11.259], [-8.036, -4.832, 12.188], [-4.022, -7.213, 12.19], [-8.036, -9.623, 12.229], [-4.024, -2.423, 12.228], [-4.023, -12.043, 12.27], [-5.359, -4.82, 13.608], [-2.682, -4.82, 13.61], [-6.696, -7.222, 13.611], [-9.372, -7.222, 13.609], [-5.36, -9.628, 13.643], [-1.347, -2.415, 13.641], [-10.707, -9.627, 13.645], [-6.694, -2.414, 13.643], [-9.371, -12.042, 13.654], [-6.697, -12.041, 13.656], [-8.032, -9.626, 15.029], [-12.045, -12.042, 15.052], [-8.031, -4.821, 15.004], [-4.018, -2.417, 15.028], [-4.018, -7.217, 15.006], [-10.04, -10.833, 15.895], [-2.015, -1.211, 15.894], [-2.014, -6.02, 15.872], [-6.026, -3.621, 15.882], [-6.028, -8.421, 15.882], [-10.04, -8.422, 15.882], [-6.028, -10.833, 15.896], [-2.014, -3.622, 15.883], [-6.026, -1.212, 15.896], [-6.026, -6.02, 15.874], [-4.019, -9.62, 16.723], [-8.033, -12.043, 16.72], [-4.018, -4.823, 16.723], [-8.032, -2.424, 16.726], [-8.032, -7.217, 16.716], [-9.353, -9.63, 18.156], [-5.339, -12.045, 18.16], [-9.35, -4.819, 18.161], [-5.338, -2.415, 18.164], [-5.338, -7.221, 18.157], [-10.726, -12.044, 18.161], [-2.698, -2.414, 18.164], [-2.699, -7.219, 18.157], [-6.711, -4.818, 18.161], [-6.713, -9.629, 18.156], [-8.031, -12.054, 19.589], [-8.027, -2.414, 19.6], [-8.028, -7.206, 19.586], [-4.013, -4.813, 19.598], [-4.018, -9.628, 19.595], [-6.022, -1.207, 20.44], [-2.007, -3.613, 20.442], [-10.043, -8.417, 20.428], [-6.023, -6.017, 20.443], [-6.025, -10.842, 20.425], [-10.045, -10.842, 20.427], [-2.013, -1.208, 20.438], [-2.006, -6.018, 20.443], [-6.021, -3.615, 20.444], [-6.024, -8.418, 20.43], [-4.018, -12.048, 21.294], [-4.012, -2.409, 21.307], [-4.014, -7.214, 21.301], [-8.023, -4.819, 21.311], [-8.036, -9.629, 21.236]]}, "structure_relaxed_in_r2scan": {"lattice_angstrom": [[-8.027, 0.0, 0.0], [-4.013, -12.04, 0.0], [2.495, -5.6, 35.186]], "species": ["Ta", "Ta", "Ta", "Ta", "Ta", "Ta", "Ta", "Ta", "Ta", "Ta", "Ta", "Ta", "Ta", "Ta", "Ta", "Ge", "Ge", "Ge", "Co", "Co", "Co", "Co", "Co", "Co", "Ge", "Ge", "Co", "Co", "Co", "Co", "Co", "Ge", "Ge", "Ge", "Ge", "Ge", "Ge", "Ge", "Ge", "Ge", "Ge", "Ge", "Ge", "Ge", "Ge", "Ge", "Ge", "Ge", "Ge", "Ge", "Ge", "Ge", "Ge", "Ge", "Ge", "Ge", "Ge", "Ge", "Ge", "Ge", "Ge", "Ge", "Ge", "Ge", "Ge", "Ge", "Ge", "Ge", "Ge", "Ge", "Ge", "Ge", "Ge", "Ge", "Ge", "Ge", "Ge", "Ge", "Ge", "Ge", "Ge", "Ge", "Ge", "Ge", "Ge", "Ge", "Ge", "Ge", "Ge", "Ge", "Ge", "Ge", "Ge", "Ge", "Ge", "Ge", "Ge", "Ge", "Ge", "Ge", "Ge", "Ge", "Ge", "Ge", "Ge", "Ge", "Ge", "Ge", "Ge", "Ge", "Ge", "Ge", "Ge", "Co", "Co", "Co", "Co", "Co", "Co", "Co", "Co", "Co", "Co", "Ge", "Ge", "Ge", "Ge", "Ge", "Ta", "Ta", "Ta", "Ta", "Ta", "Ta", "Ta", "Ta", "Ta", "Ta", "Ta", "Ta", "Ta", "Ta", "Ta", "Ta", "Ta", "Ta", "Ta", "Ta", "Co", "Co", "Co", "Co", "Co", "Co", "Co", "Co", "Co", "Co", "Ta", "Ta", "Ta", "Ta", "Ta", "Ta", "Ta", "Ta", "Ta", "Ta", "Ta", "Ta", "Ta", "Ta", "Ta", "Ta", "Ta", "Ta", "Ta", "Ta", "Co", "Co", "Co", "Co", "Co", "Co", "Co", "Co", "Co", "Co", "Ta", "Ta", "Ta", "Ta", "Ta"], "cartesian_positions_angstrom": [[-9.176, -11.258, -12.452], [-7.835, -8.853, -12.455], [-11.852, -11.261, -12.448], [-5.162, -8.856, -12.452], [-5.181, -4.031, -12.464], [-7.865, -4.038, -12.47], [-9.201, -6.459, -12.428], [-1.163, -1.62, -12.426], [-3.835, -6.446, -12.419], [-3.825, -1.616, -12.423], [-2.503, -4.035, -11.17], [-6.472, -11.292, -11.031], [-10.518, -8.826, -11.035], [-6.524, -6.467, -11.016], [-6.514, -1.605, -11.011], [-6.545, -4.035, -10.123], [-10.501, -11.236, -10.027], [-6.496, -8.878, -10.033], [-8.544, -7.666, -9.999], [-8.518, -0.417, -9.95], [-4.46, -0.407, -10.003], [-4.481, -7.668, -9.974], [-8.483, -10.065, -9.992], [-4.478, -10.054, -9.933], [-10.535, -6.391, -9.904], [-2.489, -1.682, -9.899], [-4.533, -2.812, -9.996], [-8.497, -2.83, -9.906], [-8.518, -5.256, -9.975], [-4.549, -5.247, -10.002], [-2.622, -4.061, -8.797], [-7.769, -6.614, -8.018], [-7.653, -1.452, -8.007], [-5.15, -1.356, -7.968], [-5.268, -6.621, -8.045], [-7.681, -11.147, -7.998], [-3.76, -8.841, -7.945], [-5.13, -11.253, -7.934], [-9.278, -8.903, -8.092], [-4.91, -4.003, -8.001], [-8.619, -4.081, -7.889], [-3.007, -4.145, -6.44], [-6.858, -4.182, -6.229], [-8.07, -6.891, -5.557], [-8.014, -1.915, -5.626], [-4.037, -6.315, -5.712], [-4.02, -1.99, -5.713], [-8.096, -9.568, -5.709], [-4.101, -10.121, -5.796], [-6.02, -10.033, -4.257], [-6.02, -6.02, -4.257], [-10.033, -10.033, -4.257], [-2.007, -6.02, -4.257], [-2.007, -2.007, -4.257], [-6.02, -2.007, -4.257], [-6.02, -8.027, -2.838], [-6.02, -4.013, -2.838], [-10.033, -8.027, -2.838], [-2.007, -4.013, -2.838], [-2.007, 0.0, -2.838], [-6.02, 0.0, -2.838], [-4.013, -12.04, -1.419], [-4.013, -8.027, -1.419], [-8.027, -12.04, -1.419], [-8.027, -8.027, -1.419], [-8.027, -4.013, -1.419], [-4.013, -4.013, -1.419], [-4.013, -10.033, 0.0], [-4.013, -6.02, 0.0], [-8.027, -10.033, 0.0], [-8.027, -6.02, 0.0], [-8.027, -2.007, 0.0], [-4.013, -2.007, 0.0], [-6.02, -2.007, 1.419], [-10.033, -10.033, 1.419], [-2.007, -2.007, 1.419], [-6.02, -10.033, 1.419], [-6.02, -6.02, 1.419], [-2.007, -6.02, 1.419], [-6.02, 0.0, 2.838], [-10.033, -8.027, 2.838], [-2.007, 0.0, 2.838], [-6.02, -8.027, 2.838], [-6.02, -4.013, 2.838], [-2.007, -4.013, 2.838], [-4.013, -4.013, 4.257], [-8.027, -12.04, 4.257], [-8.027, -4.013, 4.257], [-4.013, -12.04, 4.257], [-4.013, -8.027, 4.257], [-8.027, -8.027, 4.257], [-4.013, -1.945, 5.643], [-8.031, -10.093, 5.64], [-8.027, -1.958, 5.73], [-4.016, -10.08, 5.728], [-4.015, -5.971, 5.723], [-8.029, -6.07, 5.724], [-6.057, -10.672, 7.02], [-10.005, -10.678, 7.024], [-2.038, -1.363, 7.027], [-5.988, -1.367, 7.023], [-10.036, -6.022, 7.16], [-6.022, -6.022, 7.158], [-6.76, -4.717, 9.148], [-2.749, -7.33, 9.148], [-9.299, -4.716, 9.149], [-5.288, -7.329, 9.147], [-6.77, -9.664, 9.217], [-2.758, -2.387, 9.219], [-9.291, -9.66, 9.218], [-5.278, -2.382, 9.219], [-10.797, -12.041, 9.373], [-5.266, -12.048, 9.373], [-2.012, -6.023, 11.096], [-6.026, -6.023, 11.097], [-6.03, -3.607, 11.141], [-10.044, -8.439, 11.142], [-2.007, -3.607, 11.142], [-6.021, -8.439, 11.139], [-2.026, -1.216, 11.219], [-6.011, -1.216, 11.217], [-10.024, -10.83, 11.217], [-6.041, -10.83, 11.214], [-4.018, -4.816, 11.146], [-8.032, -7.23, 11.146], [-8.032, -12.044, 11.241], [-4.019, -9.65, 11.207], [-8.031, -2.397, 11.207], [-8.032, -4.828, 12.172], [-4.019, -7.218, 12.172], [-8.031, -9.625, 12.218], [-4.019, -2.422, 12.22], [-4.019, -12.043, 12.28], [-5.354, -4.823, 13.594], [-2.681, -4.822, 13.594], [-6.696, -7.223, 13.592], [-9.37, -7.222, 13.592], [-5.354, -9.624, 13.628], [-1.339, -2.421, 13.63], [-10.712, -9.625, 13.629], [-6.696, -2.424, 13.629], [-9.368, -12.042, 13.663], [-6.697, -12.045, 13.662], [-8.032, -9.626, 15.051], [-12.046, -12.044, 15.08], [-8.032, -4.822, 15.024], [-4.018, -2.42, 15.052], [-4.018, -7.223, 15.025], [-10.038, -10.832, 15.915], [-2.011, -1.213, 15.915], [-2.01, -6.023, 15.889], [-6.024, -3.623, 15.903], [-6.026, -8.425, 15.901], [-10.038, -8.424, 15.897], [-6.025, -10.832, 15.91], [-2.011, -3.622, 15.899], [-6.025, -1.213, 15.91], [-6.025, -6.023, 15.885], [-4.019, -9.619, 16.742], [-8.032, -12.041, 16.74], [-4.017, -4.826, 16.734], [-8.029, -2.428, 16.741], [-8.032, -7.219, 16.734], [-9.343, -9.631, 18.18], [-5.328, -12.045, 18.18], [-9.339, -4.822, 18.176], [-5.326, -2.414, 18.176], [-5.326, -7.224, 18.171], [-10.738, -12.042, 18.18], [-2.708, -2.414, 18.174], [-2.71, -7.22, 18.174], [-6.72, -4.822, 18.174], [-6.723, -9.631, 18.178], [-8.035, -12.047, 19.606], [-8.029, -2.407, 19.615], [-8.03, -7.222, 19.606], [-4.015, -4.823, 19.614], [-4.021, -9.633, 19.613], [-6.024, -1.207, 20.458], [-2.006, -3.616, 20.456], [-10.049, -8.423, 20.456], [-6.022, -6.024, 20.457], [-6.02, -10.845, 20.456], [-10.049, -10.844, 20.451], [-2.013, -1.207, 20.449], [-2.009, -6.023, 20.452], [-6.019, -3.616, 20.451], [-6.017, -8.425, 20.452], [-4.02, -12.047, 21.328], [-4.014, -2.407, 21.307], [-4.017, -7.22, 21.329], [-8.025, -4.824, 21.306], [-8.037, -9.634, 21.259]]}}], "notes_on_the_results": {"notes": ["in 1 of its 3 cells the two crystals have mixed, so the interface isn't abrupt: the barrier there is that of the mixed layer found, and not of the contact's own crystal and face, and the interface energy includes the heat of that reaction, as far as this thin cell and short search let it go", "the search could add or remove atoms at the chemical potentials given, as if from a reservoir, and the interface energy includes what that gained; had the two crystals been their only source, with pure elements left over, the same cells would give 0.96 J/m², or less if those elements reacted in turn"]}, "run_times": ["structure search with the learned potential PET-MAD, 6 runs (88 to 200 atoms): 483 to 1,043 s each on 16 vCPUs (AMD EPYC).", "r²SCAN relaxation in our DFT code, 2 runs (141 to 181 atoms): 263 to 511 s each on 16 vCPUs (AMD EPYC).", "r²SCAN single point in our DFT code (141 atoms): 481 s on 60 vCPUs (AMD EPYC).", "r²SCAN single point in our DFT code, 2 runs (181 to 193 atoms): 198 to 233 s each on 60 vCPUs (Intel Xeon).", "r²SCAN relaxation in our DFT code (193 atoms): 206 s on 60 vCPUs (Intel Xeon)."]}